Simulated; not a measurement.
{"formula": "LaRhTl", "space_group": "P-62m", "property": "electric field gradients and quadrupole couplings", "method": {"name": "r²SCAN", "program": "dft", "known_error": "In our tests on 74 crystals, 83 quadrupole couplings of various elements lay typically 10% from the measured ones, and within 25% four times in five, though small ones can be far off."}, "notes": ["The gradients are for atoms at rest. Vzz is the tensor's principal value of largest size. A coupling is the size of eQVzz/h, for the isotope's tabulated quadrupole moment Q (Stone, IAEA, INDC(NDS)-0833, 2021). A site's number counts its element's sites in the structure's order.", "Spin–orbit coupling is left out, which can move the gradients at and beside Tl. In our tests it moved some heavy elements' by next to nothing, and Bi's in Bi₂Se₃ by over half.", "We haven't compared a gradient at Tl with measurement, so the known error doesn't cover it."], "caution": "Some of these results are doubtful; see the notes after them.", "structure": {"cell": {"a": 7.769, "c": 4.082}, "sites": [["La", "3f", 0.4088, 0, 0], ["Rh", "1a", 0, 0, 0], ["Rh", "2d", "1/3", "2/3", 0.5], ["Tl", "3g", 0.7471, 0, 0.5]], "relaxed_in": "r²SCAN", "starting_structure": "a calculated one from the Alexandria database"}, "values": {"sites": {"La": {"Vzz_1e21_V_per_m2": 3.54, "asymmetry": 0.42, "Vzz_axis": "at right angles to c", "isotope": "139La", "quadrupole_coupling_size_MHz": 17.6, "highest_NQR_line_MHz": 3.71}, "Rh1": {"Vzz_1e21_V_per_m2": 3.91, "asymmetry": 0.0}, "Rh2": {"Vzz_1e21_V_per_m2": 10.4, "asymmetry": 0.0}, "Tl": {"Vzz_1e21_V_per_m2": 5.08, "asymmetry": 0.18}}}, "ground_state": {"method": "r²SCAN", "program": "dft", "energy_above_hull_meV_per_atom": 0, "magnetic_order": "none"}, "notes_on_the_results": {"notes": ["At Rh1, Rh2 and Tl, a coarser mesh of k-points may change the gradient by up to a quarter, or by 0.04 × 10²¹ V/m² where it is small."]}, "run_times": {"this_property": ["r²SCAN single point with electric field gradients (9 atoms, 2,420 k-points): 15 s on 16 vCPUs (AMD EPYC).", "r²SCAN single point with electric field gradients (9 atoms, 1,024 k-points): 24 s on 4 vCPUs (AMD EPYC).", "Together these used 5.6 vCPU-minutes."]}}